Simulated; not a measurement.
{"formula": "K3Cr2HfSe6", "space_group": "C2/m", "property": "orbital make-up of the electronic states", "method": {"name": "r²SCAN+rVV10, with Löwdin's projections of the states", "program": "our DFT code", "known_error": "In our tests on 61 crystals, our DFT code and VASP agreed within 0.05 eV on a centre and 1 point on a share nine times in ten, but another choice of orbitals often changes a share by 10 to 60% of itself, and typically moves a centre by 0.1 eV, or by 0.3 for an early metal's d and 0.7 for a metal's p."}, "notes": ["Our DFT code projects the states on free atoms' orbitals, made orthogonal by Löwdin's method, and our own script averages over energy, so counts and shares are approximate.", "A shell's centre is the mean energy of the middle 80% of its filled states, over all its element's atoms, and its marks are the means around their 10% and 90% points. Its count includes its share of the bonds, so a formally empty shell has one too.", "Energies are from the Fermi level, and states are counted down to −17 eV. A shell may have gaps between its marks, so its centre is a mean and needn't be a level. Weight in a distant band can pull a mark far out, and the centre too.", "Densities of states are of both spins, and are converged to about 5%, except beside narrow peaks and in dips. Those at the Fermi level are averaged over about 0.1 eV, so beside a steep edge they take in its tail.", "The empty d shell of K isn't projected on, though those of Ca, Sr and Ba are. So the other atoms' figures take in part of that weight, and can read up to about a fifth higher than they would beside one of those three.", "The rest of the states lies in shells that aren't named, such as most elements' outer s, or in no orbital, as between the atoms. Most metals' empty p shells aren't projected on, so their neighbours' counts and shares take in part of that weight.", "These states are calculated without spin–orbit coupling, which would split Hf 5d and Se 4p.", "The remaining notes are on the crystal's structure and ground state.", "Without a U, r²SCAN+rVV10 can turn an insulating sulfide or selenide with moments into a metal, as r²SCAN did GaV₄S₈ in our tests, though most such metals had no gap in HSE06 either.", "r²SCAN+rVV10 can give a metal moments that are too large, or that the real one lacks, and can choose the wrong order.", "r²SCAN puts the magnetic metals Cr, Fe and Co too low in energy beside many of their compounds, so this crystal's energy above the hull may be too high."], "caution": "The crystal's structure or ground state is in some doubt; see the notes after the results.", "values": {"filled_shells": {"K 3p": {"electrons_per_atom": 6.0, "centre_eV": -15.27, "lower_mark_eV": -15.5, "upper_mark_eV": -14.9}, "Cr 3d": {"electrons_per_atom": 4.7, "centre_eV": -2.81, "lower_mark_eV": -4.7, "upper_mark_eV": -1.4}, "Hf 5d": {"electrons_per_atom": 2.6, "centre_eV": null, "lower_mark_eV": null, "upper_mark_eV": -2.7}, "Se 4p": {"electrons_per_atom": 4.9, "centre_eV": -3.7, "lower_mark_eV": -5.3, "upper_mark_eV": -2.2}}, "states_at_the_fermi_level_per_eV_per_atom": 0.48, "mean_states_per_eV_per_atom_in_ranges_from_the_fermi_level": {"−1.5 to 0 eV": 0.06, "−0.3 to 0 eV": 0.28, "0 to 0.3 eV": 0.39, "0 to 1.5 eV": 0.45}, "shares_at_the_fermi_level_percent": {"Cr 3d": 52, "Se 4p": 33, "Hf 5d": 7, "the rest": 8}, "states_at_the_fermi_level_per_eV_per_atom_of_its_element": {"Cr 3d": 1.48, "Hf 5d": 0.42, "Se 4p": 0.31}}, "structure": {"cell": {"a": 6.792, "b": 11.584, "c": 7.812, "beta": 107.26}, "sites": [["K", "2a", 0, 0, 0], ["K", "4g", 0, 0.3345, 0], ["Cr", "4h", 0, 0.1663, 0.5], ["Hf", "2d", 0, 0.5, 0.5], ["Se", "4i", 0.2239, 0, 0.6883], ["Se", "8j", 0.2277, 0.3301, 0.6917]], "relaxed_in": "r²SCAN+rVV10", "starting_structure": "a calculated one from the Alexandria database"}, "ground_state": {"method": "r²SCAN+rVV10", "program": "our DFT code", "energy_above_hull_meV_per_atom": 28, "magnetic_order": "ferromagnetic", "kind_of_order_is_decided_in_this_method": false}, "notes_on_the_results": {"notes": ["Part of Hf 5d lies far down, among the s bands, which pull its lower mark down to −11.9 eV, and can pull its centre too, which comes out at −4.76 eV, so neither is given as a value.", "Within 1.5 eV of the Fermi level the density of states, per eV and atom and averaged over about 0.1 eV, is highest (0.72) at +1.05 eV. Unaveraged, it is under 0.002, as in a gap or a very light band, from about −1.43 to −0.28 eV.", "The remaining notes are on the crystal's structure and ground state.", "The magnetic order is undecided, since the lowest states are too close to rank with confidence.", "The ground state's Fermi level lies about 0.3 eV above a gap of about 1.2 eV, with 1 electron between them for every 12 atoms."]}, "run_times": {"this_property": ["Our DFT code, r²SCAN+rVV10 single point with density of states (12 atoms, 245 k-points, 1,296-point k-mesh for the density of states, spin-polarised): 4.3 min on 16 vCPUs (Intel Xeon)."]}}